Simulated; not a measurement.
{"formula": "BaMgAuGa2", "space_group": "Imm2", "property": "orbital make-up of the electronic states", "method": {"name": "r²SCAN, with Löwdin's projections of the states", "program": "our DFT code", "known_error": "In our tests on 61 crystals, our DFT code and VASP agreed within 0.05 eV on a centre and 1 point on a share nine times in ten, but another choice of orbitals often changes a share by 10 to 60% of itself, and typically moves a centre by 0.1 eV, or by 0.3 for an early metal's d and 0.7 for a metal's p."}, "notes": ["Our DFT code projects the states on free atoms' orbitals, made orthogonal by Löwdin's method, and our own script averages over energy, so counts and shares are approximate.", "A shell's centre is the mean energy of the middle 80% of its filled states, over all its element's atoms, and its marks are the means around their 10% and 90% points. Its count includes its share of the bonds, so a formally empty shell has one too.", "Energies are from the Fermi level, and states are counted down to −12 eV, or −17 for Ba 5p, Ga 4s and Ga 4p. A shell may have gaps between its marks, so its centre is a mean and needn't be a level. Weight in a distant band can pull a mark far out, and the centre too.", "Densities of states are of both spins, and are converged to about 5%, except beside narrow peaks and in dips. Those at the Fermi level are averaged over about 0.1 eV, so beside a steep edge they take in its tail.", "The rest of the states lies in shells that aren't named, such as most elements' outer s, or in no orbital, as between the atoms. Most metals' empty p shells aren't projected on, so their neighbours' counts and shares take in part of that weight.", "The empty d shell of Ba is projected on for the shares, and not for the counts.", "The d shell of Ba is wide enough to take in part of the neighbours' states, so its weight at the Fermi level can be too high.", "These states are calculated without spin–orbit coupling, which would split Au 5d and Ba 5p."], "structure": {"cell": {"a": 4.446, "b": 4.626, "c": 11.5}, "sites": [["Ba", "2a", 0, 0, 0], ["Mg", "2b", 0, 0.5, 0.2519], ["Au", "2a", 0, 0, 0.6177], ["Ga", "2a", 0, 0, 0.3828], ["Ga", "2b", 0, 0.5, 0.7517]], "relaxed_in": "r²SCAN", "starting_structure": "a calculated one from the Alexandria database"}, "values": {"filled_shells": {"Ba 5p": {"electrons_per_atom": 6.0, "centre_eV": -13.54, "lower_mark_eV": -13.7, "upper_mark_eV": -12.8}, "Au 5d": {"electrons_per_atom": 9.7, "centre_eV": -4.85, "lower_mark_eV": -5.4, "upper_mark_eV": -4.1}, "Ga 4s": {"electrons_per_atom": 1.4, "centre_eV": -6.09, "lower_mark_eV": -8.3, "upper_mark_eV": -2.0}, "Ga 4p": {"electrons_per_atom": 2.8, "centre_eV": -2.39, "lower_mark_eV": -6.8, "upper_mark_eV": -0.4}}, "states_at_the_fermi_level_per_eV_per_atom": 0.45, "mean_states_per_eV_per_atom_in_ranges_from_the_fermi_level": {"−1.5 to 0 eV": 0.49, "−0.3 to 0 eV": 0.46, "0 to 0.3 eV": 0.41, "0 to 1.5 eV": 0.34}, "shares_at_the_fermi_level_percent": {"Ga 4p": 41, "Ba 5d": 31, "Ga 4s": 4, "Au 5d": 3, "the rest": 22}, "states_at_the_fermi_level_per_eV_per_atom_of_its_element": {"Ba 5d": 0.7, "Au 5d": 0.066, "Ga 4s": 0.042, "Ga 4p": 0.47}}, "ground_state": {"method": "r²SCAN", "program": "our DFT code", "energy_above_hull_meV_per_atom": 30, "magnetic_order": "none"}, "notes_on_the_results": {"notes": ["Within 1.5 eV of the Fermi level the density of states, per eV and atom and averaged over about 0.1 eV, is highest (0.60) at −0.65 eV. It stays above half of that from −2.12 to +1.03 eV, which reaches beyond those 1.5 eV. Within 1.5 eV of the Fermi level it is lowest (0.21) at +1.25 eV."]}, "run_times": {"this_property": ["Our DFT code, r²SCAN single point with density of states, 2 runs (5 atoms, 9×9×9 k-mesh, 16×16×16 k-mesh for the density of states): 38 to 39 s each on 16 vCPUs (AMD EPYC).", "Of these, the runs added for the analysis of the shells (methods run: r²SCAN) used 10 vCPU-minutes.", "Of these, the runs added for the analysis of the Fermi level (methods run: r²SCAN) used 10 vCPU-minutes.", "A calculation may also rest on runs that weren't added for it."]}}